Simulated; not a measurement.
{"step": "RhCl(CO)2* → RhCl(CO)* + CO*", "covered_by": "H*, 12 in the cell, or 11.9 a nm²", "face": "Rh(111)", "about": "Part of a network of reactions for the thermal atomic layer deposition of Rh on itself. The slab was cut from the crystal at rev-vdW-DF2's lattice (a = 3.811 Å), and is 6.6 Å thick, with its lowest 50% of atoms held. In rev-vdW-DF2's tests of this slab with Cl, CO and an adatom, a finer k-mesh than the energies' moved an energy of adsorption by up to 0.01 eV (0.6%), a wider cell (where the site was the same) by 0.04 eV (2.1%), and more held layers by 0.06 eV (3.0%), where the percentages are of those energies' mean size. The clean slab has no moment in rev-vdW-DF2, but r²SCAN+rVV10 has a magnetic state that is 3 meV an atom lower, which isn't used.", "method": "Plane-wave PAW DFT in our DFT code. rev-vdW-DF2 made the structures and vibrations, from starts that learned potentials proposed, and r²SCAN+rVV10, optB88-vdW and RPBE are single points on those structures. optB88-vdW is close kin to rev-vdW-DF2, so their agreement shows little. RPBE has no dispersion, so it binds large fragments too weakly, to the slab and to each other. A star marks what is adsorbed. Energies are electronic, with no zero-point energy unless they say so. PET-MAD ran with D3 dispersion. The slab is Rh64, with its lowest 32 atoms held, in a cell of 1.01 nm² by 25 Å, with a dipole correction. Its k-mesh is 2×2 shifted for structures and 3×3 shifted for energies, which are extrapolated from a Gaussian smearing of 0.2 eV. Each energy had a search for lower electronic states. rev-vdW-DF2's also tested for a magnet, and the other methods have spin only where it found one. In a bond or a structure the slab's atoms are marked (s) and the layer's (l), and z is from the slab's highest atom under the layer alone. Atoms count as bonded within 1.22 times the sum of their covalent radii plus 0.1 Å, and hollows of different stacking aren't told apart. Wavenumbers are with the slab held still, so by the reduced mass the stretch of a bond to one of its atoms is too low, by up to about half where that atom is much the lighter. The layer is held still too, so the stretch of a heavy atom's bond to one of its light atoms can be several times too low. The layer's copies are spectators, and whatever the equation names is added to them. Every structure has that same count, which stay whole on the slab but are arranged anew, and its energy is taken against the layer alone, as its own search arranged it, which needn't be the lowest way. What is added can squeeze the spectators into the rest of a small cell, which can cost more than on a wide face at this coverage. Only a metal atom that is added, bare or in a complex, may bond to spectators, and not if one of its ligands is their like. Any other bond to one counts as another species, and so as another step. Whether such a layer would form, or last at a process's temperature, isn't tested here. Each reactant and product is at its lowest found, in a cell of its own with the whole layer. But RhCl(CO)2* was sought by landing the free molecule, so a lower form may lie behind a barrier. A path may pass through such a form, and the values still count from the given one.", "the_layer_alone_in_rev-vdW-DF2": {"copies_by_their_bonds": {"H to 3 Rh": 12}}, "search": "The learned potential PET-MAD began 18 scans and 40 guesses with the bonds half made, tried tops in 64 further arrangements of the spectators, and refined the lowest. DFT tried 3 of its lowest paths, and a lower one may exist. Moves between sites, of the spectators too, are taken to be faster than the step.", "known_errors": ["Against 15 barriers of small molecules on Ru, Rh, Ir and NiAl, derived from measurements (three are those of functionals that match molecular beams, one of them RPBE), the mean absolute error was 0.41 eV (46% of the mean size) in rev-vdW-DF2, 0.50 (55%) in r²SCAN+rVV10, 0.35 (39%) in optB88-vdW and 0.16 (18%) in RPBE. On average rev-vdW-DF2 put the 7 from the gas 0.56 eV (77%) too low, the 5 splittings on the surface 0.29 eV (31%) too low and the 3 recombinations 0.28 eV (22%) too high. In rev-vdW-DF2, 29 differences between them of over 0.2 eV (0.87 on average) were 58% off, and 86% had the right sign. So rev-vdW-DF2 missed our pass mark (0.2 eV and 25%, with differences under 50% off and 85% right in sign). RPBE met it. Trends between faces are barely tested. No measured case had a halogen, a precursor or a large ligand, or was on Mo or a silicide.", "In all 26 whole reactions that were checked against tabulated enthalpies (of metal halides, carbonyls and RuO₄), all four methods put the way from the gaseous precursor to the film too far uphill, by a mean 1.6 to 1.9 eV a molecule (47% to 57% of the mean size). Their spread doesn't show this error, and how it's shared among the steps is unknown.", "That check is of clean faces. Among spectators only two values were checked, water's binding among O on Ru and CO's barrier to burning among O on Rh (with 0.44 of a layer, against the measured 0.5), and the mean absolute error was 0.18 eV (20% of the mean size) in rev-vdW-DF2, 0.33 (37%) in r²SCAN+rVV10, 0.18 (21%) in optB88-vdW and 0.27 (30%) in RPBE. These are too few for a pass.", "A lower arrangement may exist. A fragment that is no step's reactant has seldom had such a start.", "Of 161 random states and tops on covered faces, a search twice as long from another seed found one lower by over 0.1 eV for 29 (18%), by 1.12 eV at most, and only a higher one for 25. It found one for 1 of the 2 that had none.", "In 14 random cases with no spin in the narrower cells, VASP's r²SCAN+rVV10 gave the saddles' heights over their two ends within 0.008 eV of this program's on average (1.0% of their mean size), and 0.04 eV at worst."], "outcome": "The top is a saddle that was converged on DFT's forces, with a negative curvature along its mode. DFT relaxations from its two sides gave the structures before and after it. Those could stop at 0.05 eV/Å, so either may be a shelf and no true minimum.", "top_above_the_reactants_eV": {"covered": {"rev-vdW-DF2": 0.17, "r²SCAN+rVV10": 0.14, "optB88-vdW": 0.19, "RPBE": 0.24, "range": "0.10 eV, 54% of their mean size (0.05 eV without RPBE)"}, "clean": {"rev-vdW-DF2": 0.29, "r²SCAN+rVV10": 0.31, "optB88-vdW": 0.27, "RPBE": 0.26}}, "top_above_the_free_molecule_eV": {"covered": {"rev-vdW-DF2": -2.61, "r²SCAN+rVV10": -3.05, "optB88-vdW": -2.59, "RPBE": -0.97, "range": "2.08 eV, 90% of their mean size (0.46 eV without RPBE)", "signs": "agree"}, "clean": {"rev-vdW-DF2": -3.29, "r²SCAN+rVV10": -3.82, "optB88-vdW": -3.26, "RPBE": -1.66}}, "rise_of_the_top_from_the_clean_face_eV": {"rev-vdW-DF2": 0.67, "r²SCAN+rVV10": 0.78, "optB88-vdW": 0.67, "RPBE": 0.69, "range": "0.11 eV, 16% of their mean size (0.11 eV without RPBE)", "signs": "agree"}, "entrance": "PET-MAD pressed the molecule through the layer onto the slab and lifted it off in several ways, and DFT relaxed only the highest point of the lowest one or two, with the height of its centre held and springs that keep its bonds from stretching far, which can raise it. A point whose layer then moved by over 0.8 Å is passed over, so the easiest way in may be lower. It lay 2.6 Å from the slab, and at -0.53 eV against the free molecule in rev-vdW-DF2. So no clear barrier over the gas was seen, but the potential may hide one further in.", "rates": {"about": "By transition-state theory, at kT/h over the highest in free energy of the top and the two sides, with no tunnelling, diffusion or count of equivalent paths. Where two fragments meet, a constant is per site, and is to be multiplied by both coverages. The adsorbate's atoms vibrate harmonically on a rigid slab, with imaginary modes and those under 50 cm⁻¹ raised to that, which understates the entropy of what is loosely bound. They leave out the layer's own vibrations and the entropy of its arrangements. The products apart have no energy here, so no rise to them is counted.", "°C": [200, 300, 400], "forward": {"rev-vdW-DF2_zero_point_change_to_the_top_eV": -0.03, "rev-vdW-DF2_prefactor_over_the_top_at_300_°C_per_s": "3.8e+12", "log10_rate_constant_per_s": {"rev-vdW-DF2": [11.1, 11.4, 11.6], "r²SCAN+rVV10": [11.4, 11.6, 11.8], "optB88-vdW": [10.9, 11.2, 11.4], "RPBE": [10.3, 10.8, 11.1], "range": [1.1, 0.8, 0.7], "range_without_RPBE": [0.5, 0.4, 0.4]}}, "from_the_gas": {"about": "Of an ideal gas that is trapped at every collision, and then either leaves or takes this step, on 15 sites a nm². It assumes a free way to where the path begins, which may be a ready hole in the layer, so the real chance may be orders of magnitude lower.", "collisions_per_site_and_s_at_10_Pa": [5800.0, 5300.0, 4900.0], "log10_chance_per_collision_if_the_way_in_is_free": {"rev-vdW-DF2": [0.0, 0.0, 0.0], "r²SCAN+rVV10": [0.0, 0.0, 0.0], "optB88-vdW": [0.0, 0.0, 0.0], "RPBE": [0.0, 0.0, 0.0], "range": [0.0, 0.0, 0.0], "range_without_RPBE": [0.0, 0.0, 0.0]}}}, "in_rev-vdW-DF2": {"apart": {"RhCl(CO)2*": "Rh to 3 Rh; C to 1 Rh; Cl to 1 Rh"}, "along_the_path": {"before": {"eV_against_the_top_on_the_structures_mesh": -0.18, "parting_Rh1–C4_Å": 2.0, "bonded": "Rh to 3 Rh; C to 1 Rh; Cl to 1 Rh"}, "top": {"eV_against_the_top_on_the_structures_mesh": 0.0, "parting_Rh1–C4_Å": 2.43, "bonded": "Rh to 3 Rh; C to 2 Rh; Cl to 1 Rh"}, "after": {"eV_against_the_top_on_the_structures_mesh": -0.11, "parting_Rh1–C4_Å": 3.03, "bonded": "Rh to 3 Rh; C to 3 Rh; Cl to 1 Rh"}}, "at_the_top": {"bonds_to_the_slab_Å": {"Rh1–Rh(s)": [2.57, 2.6, 2.65], "C4–Rh(s)": [2.04, 2.08], "Cl6–Rh(s)": [2.44]}, "own_bonds_Å": {"Rh1–C2": 1.86, "C2–O3": 1.15, "Rh1–C4": 2.43, "C4–O5": 1.19, "Rh1–Cl6": 2.34}, "bader_charge_e": -0.37, "bader_charges_e": {"Rh1": 0.41, "C2": 0.98, "O3": -1.09, "C4": 0.76, "O5": -1.06, "Cl6": -0.36}, "work_function_eV": {"the_layer_alone": 5.45, "with_it": 5.78}, "wavenumbers_cm-1": "118i 51 57 71 92 100 144 173 186 209 274 337 375 408 443 464 1743 1992", "to_the_nearest_spectators_Å": ["Cl6–H(l) 2.69", "Rh1–H(l) 2.85", "C4–H(l) 2.88"], "structure_Å": "Rh1 0.00 0.00 2.07; C2 -1.15 -0.82 3.28; O3 -1.90 -1.38 3.95; C4 -1.19 2.08 1.67; O5 -1.51 2.44 2.75; Cl6 2.05 -1.07 2.45; Rh(s) -1.57 0.83 0.10; Rh(s) -0.21 -1.50 -0.04; Rh(s) 1.14 0.79 -0.10; Rh(s) -0.25 3.11 0.12; Rh(s) 2.43 -1.49 0.08; H(l) 3.88 -2.34 0.95; H(l) 1.22 2.33 0.97; H(l) -0.23 4.71 1.00"}}, "run_times": ["a search for a fragment's layers with the learned potential PET-MAD (88 atoms): 686 s on 16 vCPUs (AMD EPYC).", "anneals by molecular dynamics, and relaxations with a learned potential, and not DFT (76 atoms): 61 s on one shared H100.", "relaxations with a learned potential, and not DFT (76 atoms): 1 s on one shared H100.", "rev-vdW-DF2 relaxation of a slab in our DFT code, 4 runs (76 atoms): 27 to 31 s each on 16 vCPUs (AMD EPYC).", "rev-vdW-DF2 single point on a slab in our DFT code, with a search for lower electronic states, 4 runs (76 to 82 atoms): 24 to 1,042 s each on 16 vCPUs (AMD EPYC, Intel Xeon).", "a search for a fragment's poses with the learned potential PET-MAD (70 atoms): 605 s on 16 vCPUs (AMD EPYC).", "a search for a step's saddles with the learned potential PET-MAD, 2 runs (70 to 82 atoms): 516 to 987 s each on 16 vCPUs (AMD EPYC, Intel Xeon).", "a search for a fragment's poses among spectators with the learned potential PET-MAD (82 atoms): 812 s on 16 vCPUs (Intel Xeon).", "rev-vdW-DF2 search for a saddle and its ends in our DFT code, with the learned potential PET-MAD choosing the steps (82 atoms): 692 s on 16 vCPUs (AMD EPYC).", "r²SCAN+rVV10 single point on a slab in our DFT code, with a search for lower electronic states, 2 runs (76 to 82 atoms): 131 to 164 s each on 16 vCPUs (AMD EPYC).", "optB88-vdW single point on a slab in our DFT code, with a search for lower electronic states, 2 runs (76 to 82 atoms): 49 to 105 s each on 16 vCPUs (AMD EPYC, Intel Xeon).", "RPBE single point on a slab in our DFT code, with a search for lower electronic states, 2 runs (76 to 82 atoms): 71 to 100 s each on 16 vCPUs (AMD EPYC, Intel Xeon).", "rev-vdW-DF2 force constants of an adsorbate by finite differences in our DFT code (82 atoms): 987 s on 16 vCPUs (Intel Xeon)."]}